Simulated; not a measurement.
{"formula": "KIO3", "space_group": "R3m", "property": "the electronic and static permittivities, Born charges and optical vibrations at Γ", "method": {"name": "the dielectric response, starting from the crystal as relaxed in r²SCAN+D4", "program": "our DFT code", "run_in": "r²SCAN+D4", "as_run": ["Our DFT code calculated the response to a field by perturbation theory in r²SCAN, and the vibrations at Γ from displacements in r²SCAN+D4, for the relaxed crystal."], "by_quantity": ["birefringence: r²SCAN, of the electrons alone, at long wavelengths; in size", "electronic permittivity: r²SCAN", "refractive index: r²SCAN, of the electrons alone, at long wavelengths"], "in_general": "Perturbation theory gives the electronic permittivity and, except in most magnets, the Born charges. Where it can't take the ground state's functional, another stands in. Harmonic vibrations give the ions' part. Against measurements, r²SCAN's electronic permittivity was typically 5% off (HSE06's 2%), at worst 31% high or 66% low, and the top frequency 3%. Across 120 crystals, r²SCAN's static permittivity was typically 4% off below 20, and 21% above. Our DFT code gives the electrons' response and force constants. A repeat uses VASP. Our own scripts take slopes where runs give only forces or Berry phases, impose symmetry and sum rules, find the modes, and apply Gonze and Lee's formulas.", "caveats": ["At room temperature the crystal is triclinic, so a measurement may be of that form and not of this one."]}, "notes": ["Our DFT code calculated the response to a field by perturbation theory in r²SCAN, and the vibrations at Γ from displacements in r²SCAN+D4, for the relaxed crystal."], "values": {"electronic_permittivity": "3.51 (in r²SCAN)", "static_permittivity": 9.4, "refractive_index": "1.873 (in r²SCAN)", "birefringence": "0.144 (in r²SCAN)", "lowest_optical_vibration_at_Γ_in_cm⁻¹": 89, "highest_vibration_at_Γ_without_the_longitudinal_shift_in_cm⁻¹": 743, "highest_vibration_at_Γ_with_the_longitudinal_shift_in_cm⁻¹": 807}, "structure": {"cell": {"a": 6.218, "c": 7.849}, "sites": [["K", "3a", 0, 0, 0], ["I", "3a", 0, 0, 0.5012], ["O", "9b", 0.1486, 0.8514, 0.3911]], "relaxed_in": "r²SCAN+D4", "starting_structure": "a calculated one from the Materials Project"}, "notes_on_the_results": {"notes": ["Electronic permittivity ε∞, with the ions held: 3.69 in the plane of a and b and 3.15 along c, with a mean of 3.51. Well below the gap and above the vibrations, the mean gives a refractive index of 1.873, and the birefringence is 0.144, with the lower index for a field along c.", "Born charges in e, as means over directions: K +1.22, I +3.89 (principal values +3.11, +4.28 and +4.28), O −1.70 (principal values −3.20, −0.96 and −0.95). For a shift and a field along c they are +1.19, +3.11 and −1.43.", "Static permittivity, with the ions free and the cell held: 10.1 in the plane of a and b and 7.89 along c, with a mean of 9.37. Of the 5.87 that the ions add to the mean, 3.18 comes from the vibration at 89 cm⁻¹ (kinetic energy 79% K and 12% O), 1.15 from that at 91 cm⁻¹ (82% K and 12% I) and 0.75 from that at 704 cm⁻¹ (87% O and 13% I). The polar vibrations' mean frequency, weighted by what each adds and taken over inverse squares, is 103 cm⁻¹.", "Optical vibrations at Γ, without the longitudinal shift, in cm⁻¹: 89* (×2), 91*, 109, 163* (×2), 288* (×2), 333*, 704* (×2), 743*. Those marked * are infrared-active. The lowest one's kinetic energy is 79% K and 12% O, and the highest one's 92% O. With the field that a long polar wave brings, the highest frequency in any direction is 807 cm⁻¹, and that vibration's kinetic energy is 87% O and 13% I."]}, "run_times": {"this_calculation": ["Our DFT code, r²SCAN+D4 finite-difference Γ-point phonons with their ground state (5 atoms, 196 k-points): 2.3 min on 4 vCPUs (Intel Xeon).", "Our DFT code, r²SCAN DFPT permittivity and Born charges with their ground state (5 atoms, 196 k-points, 784-point k-mesh for the field's response in a reduced basis): 2.4 min on 4 vCPUs (Intel Xeon).", "Together these used 19 vCPU-minutes."]}}